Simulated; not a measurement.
{"formula": "Sc6GaS5", "space_group": "C2/m", "property": "orbital make-up of the electronic states", "method": {"name": "r²SCAN, with Löwdin's projections of the states", "program": "our DFT code", "known_error": "In our tests on 61 crystals, our DFT code and VASP agreed within 0.05 eV on a centre and 1 point on a share nine times in ten, but another choice of orbitals often changes a share by 10 to 60% of itself, and typically moves a centre by 0.1 eV, or by 0.3 for an early metal's d and 0.7 for a metal's p."}, "notes": ["Our DFT code projects the states on free atoms' orbitals, made orthogonal by Löwdin's method, and our own script averages over energy, so counts and shares are approximate.", "A shell's centre is the mean energy of the middle 80% of its filled states, over all its element's atoms, and its marks are the means around their 10% and 90% points. Its count includes its share of the bonds, so a formally empty shell has one too.", "Energies are from the Fermi level, and states are counted down to −17 eV. A shell may have gaps between its marks, so its centre is a mean and needn't be a level. Weight in a distant band can pull a mark far out, and the centre too.", "Densities of states are of both spins, and are converged to about 5%, except beside narrow peaks and in dips. Those at the Fermi level are averaged over about 0.1 eV, so beside a steep edge they take in its tail.", "The rest of the states lies in shells that aren't named, such as most elements' outer s, or in no orbital, as between the atoms. Most metals' empty p shells aren't projected on, so their neighbours' counts and shares take in part of that weight.", "The d shell of Sc is wide enough to take in part of the neighbours' states, so its weight in the filled states and at the Fermi level can be too high."], "values": {"filled_shells": {"Sc 3d": {"electrons_per_atom": 1.9, "centre_eV": -3.33, "lower_mark_eV": null, "upper_mark_eV": -0.4}, "Ga 4s": {"electrons_per_atom": 1.3, "centre_eV": -6.64, "lower_mark_eV": -7.6, "upper_mark_eV": -5.0}, "Ga 4p": {"electrons_per_atom": 2.7, "centre_eV": -1.76, "lower_mark_eV": -5.6, "upper_mark_eV": -0.9}, "S 3p": {"electrons_per_atom": 4.8, "centre_eV": -5.4, "lower_mark_eV": -6.7, "upper_mark_eV": -4.4}}, "states_at_the_fermi_level_per_eV_per_atom": 0.4, "mean_states_per_eV_per_atom_in_ranges_from_the_fermi_level": {"−1.5 to 0 eV": 0.36, "−0.3 to 0 eV": 0.34, "0 to 0.3 eV": 0.45, "0 to 1.5 eV": 0.79}, "shares_at_the_fermi_level_percent": {"Sc 3d": 83, "S 3p": 6, "Ga 4p": 4, "the rest": 7}, "states_at_the_fermi_level_per_eV_per_atom_of_its_element": {"Sc 3d": 0.66, "Ga 4s": 0.004, "Ga 4p": 0.21, "S 3p": 0.058}}, "structure": {"cell": {"a": 6.459, "b": 11.164, "c": 6.45, "beta": 109.46}, "sites": [["Sc", "4i", 0.249, 0, 0.7521], ["Sc", "8j", 0.2513, 0.3338, 0.751], ["Ga", "2a", 0, 0, 0], ["S", "2d", 0, 0.5, 0.5], ["S", "4g", 0, 0.3336, 0], ["S", "4h", 0, 0.1673, 0.5]], "relaxed_in": "r²SCAN", "starting_structure": "a calculated one from the Alexandria database"}, "ground_state": {"method": "r²SCAN", "program": "our DFT code", "energy_above_hull_meV_per_atom": 18, "magnetic_order": "none"}, "notes_on_the_results": {"notes": ["Part of Sc 3d lies far down, among the s bands, which pull its lower mark down to −9.0 eV, so that isn't given as a value.", "Within 1.5 eV of the Fermi level the density of states, per eV and atom and averaged over about 0.1 eV, is highest (1.35) at the upper end of that range. Within 1.5 eV of the Fermi level it is lowest (0.17) at −0.80 eV."]}, "run_times": {"this_property": ["Our DFT code, r²SCAN single point with density of states (12 atoms, 294 k-points, 1,584-point k-mesh for the density of states): 36 s on 16 vCPUs (Intel Xeon)."]}}